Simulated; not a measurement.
{"formula": "Mg2Zn3SeS4", "space_group": "I-4m2", "property": "point defect", "of": {"defect": "S vacancy", "site": ["S", "4f", 0, 0.5, 0.0467]}, "method": {"name": "HSE06 supercell at one k-point, with the atoms held where r²SCAN left them after a search in PBEsol, and corrected for its size", "program": "VASP 6.6.1, with our DFT code for the band gap and the permittivities, and pydefect 0.10.1 for the correction", "known_error": "Seven anion vacancies' levels were 0.5 eV from measured ones on average."}, "notes": ["The remaining notes are on the crystal's structure and ground state.", "The gap in r²SCAN is typically 20 to 30% too narrow, by our tests."], "caution": "Some of these results are doubtful; see the notes after them.", "structure": {"cell": {"a": 3.917, "c": 27.898}, "sites": [["Mg", "4e", 0, 0, 0.1925], ["Zn", "2a", 0, 0, 0], ["Zn", "4e", 0, 0, 0.4066], ["Se", "2c", 0, 0.5, 0.25], ["S", "4f", 0, 0.5, 0.0467], ["S", "4f", 0, 0.5, 0.6403]], "relaxed_in": "r²SCAN", "starting_structure": "a calculated one, made by putting other elements into a structure from the Materials Project or the Crystallography Open Database and relaxing it with the learned potential PET-OMat"}, "values": {"host_band_gap_eV": 3.53, "stable_charges": [2, 0, -2], "further_charges_may_be_stable": true, "transition_levels": [{"charges": "+2/0", "above_valence_band_eV": 1.98, "below_conduction_band_eV": 1.55}, {"charges": "0/-2", "above_valence_band_eV": 3.24, "below_conduction_band_eV": 0.29}]}, "ground_state": {"method": "r²SCAN", "program": "our DFT code", "energy_above_hull_meV_per_atom": 41, "magnetic_order": "none"}, "notes_on_the_results": {"notes": ["Charges from +2 to −2 were calculated, in a supercell of 90 atoms whose images lie 11.7 Å apart. There, at one mean-value k-point, away from Γ, VASP relaxed 14 defect structures with PBEsol, and then, with r²SCAN, the best at each charge that the defect held. A relaxation stops, often at its first step in the second functional, once it is predicted to gain under 4 meV more in the first or 8 meV in the second, and that gain is counted. One that runs out of steps may have up to 50 meV left. The size correction (after Kumagai and Oba) uses a static permittivity of 7.5 to 7.9 by axis. Of two sites it is on the one that is lowest at a charge of +2, by 0.32 eV in PBEsol. Its other charges were started only there, and on another site its levels may differ.", "VASP then ran HSE06 on five of the defect's structures and on the perfect cell, with the atoms held. Those are the states that were stable in r²SCAN or might become so, and the hybrid hasn't tested any other charge. The valence-band top is the perfect cell's highest level, moved by r²SCAN's step from its k-point to the true top, and the gap of 3.5 eV is HSE06's by our DFT code.", "As the Fermi level rises through the gap, the defect's charge goes from +2 to 0, then −2. (+2/0) lies 1.98 eV above the valence-band top and 1.55 eV below the conduction-band bottom. It takes more than one electron at once (negative U), and there the charge +1 lies 0.33 eV higher. (0/−2) lies 3.24 eV above the valence-band top and 0.29 eV below the conduction-band bottom. It takes more than one electron at once, but there the charge −1 lies 0.02 eV higher, so near that a negative U isn't shown.", "Counting from the valence-band top, the study from r²SCAN's energies, in the same gap, has (+2/0) at 1.96 eV; (0/−2) at 3.16 eV.", "At a charge of +2, its 4 nearest Zn (at first 2.35 Å away) move about 0.6 Å outwards. At a charge of 0, its 4 nearest Zn (at first 2.35 Å away) move by up to 0.3 Å outwards and 0.6 Å inwards. At a charge of −2, its 4 nearest Zn (at first 2.35 Å away) move about 0.4 Å inwards.", "That near the conduction-band bottom, and at so high a charge, (0/−2) may not lie in the gap at all, given the error of the correction for the cell's size.", "HSE06 often makes so wide a gap too narrow, by a few tenths of an eV or, in the widest, by over 2 eV, so levels may lie further from one edge or both than is given, and one just inside the true gap may be missed."]}, "run_times": {"this_property": ["Our DFT code, r²SCAN single point (10 atoms, 49 k-points): 7 s on 4 vCPUs (AMD EPYC).", "Our DFT code, HSE06 single point with band energies (10 atoms, 49 k-points, bands at 2 k-points): 62 s on 16 vCPUs (AMD EPYC).", "Our DFT code, r²SCAN single point with band energies (10 atoms, 144 k-points, bands at 4 k-points): 10 s on 4 vCPUs (AMD EPYC).", "Our DFT code, r²SCAN DFPT Γ-point phonons, permittivity and Born charges with their ground state (10 atoms, 81 k-points, further k-points of its own for the field's response): 51 s on 4 vCPUs (AMD EPYC 9R45).", "pydefect, finite-size charge corrections, 19 runs: 2 to 3 s each on 4 vCPUs (AMD EPYC), summing to 48 s.", "Its runs, timed or not, include those on the perfect crystal, and the semilocal search for the defect's structures."]}}